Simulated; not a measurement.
{"formula": "LaMg2Ni9", "space_group": "R-3m", "property": "plasma frequency and Fermi velocity", "method": {"name": "r²SCAN", "program": "The DFT code and BoltzTraP2 26.3.1", "known_error": "In our tests on 28 metals, its plasma frequencies missed the measured ones by 13% in the median and were mostly too high, most of all in the magnets Fe and FeSn, at 1.7 and 2.6 times the measured."}, "notes": ["BoltzTraP2 interpolated the bands from 396 irreducible k-points. The sums over the Fermi surface are at 300 K, without spin–orbit coupling. The plasma frequency is Drude's, unscreened. All electrons are taken to have one mean free path λ, which isn't calculated. Correlations that make electrons heavier are left out.", "These are the figures of the magnetic order that is given, and can change much with that order."], "caution": "The crystal's structure or ground state is in some doubt; see the notes after the results.", "values": {"plasma_frequency_eV": 3.05, "rms_fermi_velocity_1e5_m_per_s": 2.67, "resistivity_times_mean_free_path_1e-16_ohm_m2": 16.3, "lowest_plasma_frequency_eV": 2.74, "highest_plasma_frequency_eV": 3.2, "resistivity_times_mean_free_path_along_best_axis_1e-16_ohm_m2": 15.2, "resistivity_times_mean_free_path_along_worst_axis_1e-16_ohm_m2": 19.0, "spin_polarisation_of_current_percent": 21}, "structure": {"cell": {"a": 4.866, "c": 23.522}, "sites": [["La", "3a", 0, 0, 0], ["Mg", "6c", 0, 0, 0.1451], ["Ni", "3b", 0, 0, 0.5], ["Ni", "6c", 0, 0, 0.3337], ["Ni", "18h", 0.1652, 0.8348, 0.248]], "relaxed_in": "r²SCAN", "starting_structure": "a measured one from the Crystallography Open Database"}, "ground_state": {"method": "r²SCAN", "program": "dft", "energy_above_hull_meV_per_atom": 8, "magnetic_order": "ferromagnetic"}, "notes_on_the_results": {"notes": ["The plasma frequency is 3.20 eV in the ab plane and 2.74 along c, with a root mean square of 3.05.", "The resistivity times λ is 15.2 × 10⁻¹⁶ Ω m² in the ab plane and 19.0 along c, with a harmonic mean of 16.3.", "The mean plasma frequency is 2.37 eV for the majority spin and 1.92 eV for the minority spin, which add in squares. In these sums the two spins have 0.16 and 0.51 states per eV and atom, with root-mean-square velocities of 4.25 and 1.93 × 10⁵ m/s. With one relaxation time, the current's spin polarisation is 21%, in favour of the majority spin.", "The remaining notes are on the crystal's structure and ground state.", "DFT often gives a metal weak moments that the real one lacks, so this one's may not be real."]}, "run_times": {"this_property": ["r²SCAN single point with band energies, 5 runs (12 atoms, 784 k-points, spin-polarised): from 24 s (bands at 144 k-points) to 39 s (bands at 396 k-points) on 16 vCPUs (AMD EPYC), summing to 2.9 min.", "BoltzTraP2, band interpolation and Boltzmann transport, 3 runs (12 atoms): from 6 s (21 bands, 58 irreducible k-points) to 8 s (22 bands, 396 irreducible k-points) on 4 vCPUs (AMD EPYC), summing to 21 s.", "Together these used 48 vCPU-minutes."]}}